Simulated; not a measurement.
{"formula": "Rb2CdZn2S4", "space_group": "C2/m", "property": "refractive index and optical absorption", "method": {"name": "r²SCAN+rVV10 by independent particles, moved to HSE06's gap, without excitons, local fields, phonons or spin–orbit coupling", "program": "dft", "known_error": "In our tests on 54 crystals with direct gaps over 1.2 eV, it missed the refractive index measured below the gap by 3% on average, while Abbe numbers were about a quarter too high, and absorption near the edge was often only half the measured."}, "notes": ["The onsets share the error of HSE06's gap. In our tests on 150 semiconductors to which it gave 1 to 4 eV, HSE06 missed the measured gap by 0.3 eV on average, and was up to about 1 eV too narrow in ionic ones.", "The remaining notes are on the crystal's structure and ground state.", "The gap in r²SCAN+rVV10 is typically 20 to 30% too narrow, by our tests."], "values": {"refractive_index_at_long_wavelengths": 2.17, "electronic_permittivity": 4.69, "refractive_index_at_589_nm": 2.25, "refractive_index_at_589_nm_by_polarisation": {"nearly perpendicular to the ab plane": 2.2, "at 4° from a": 2.27, "along b": 2.28}, "birefringence_at_long_wavelengths": 0.07, "birefringence_at_589_nm": 0.084, "abbe_number": 18, "onset_of_direct_absorption_at_1_per_μm_eV": 3.64, "onset_above_band_gap_eV": 0.63, "onset_of_direct_absorption_at_10_per_μm_eV": 4.36, "direct_absorption_at_589_nm_per_μm": 0, "efficiency_of_an_ideal_solar_cell_0.5_μm_thick_by_direct_absorption_percent": 0.8}, "structure": {"cell": {"a": 15.517, "b": 3.875, "c": 7.532, "beta": 108.5}, "sites": [["Rb", "4i", 0.1251, 0, 0.5331], ["Cd", "2a", 0, 0, 0], ["Zn", "4i", 0.3276, 0, 0.0156], ["S", "4i", 0.2119, 0, 0.1743], ["S", "4i", 0.4734, 0, 0.2176]], "relaxed_in": "r²SCAN+rVV10", "starting_structure": "a calculated one from the Alexandria database"}, "ground_state": {"method": "r²SCAN+rVV10", "program": "dft", "energy_above_hull_meV_per_atom": 15, "magnetic_order": "none"}, "notes_on_the_results": {"notes": ["Every transition is moved up by 0.52 eV, which makes the least direct gap 3.01 eV, as in HSE06. That is also its band gap.", "The transition across r²SCAN+rVV10's least direct gap, at Γ, is forbidden or nearly so: its Kane energy 2|p|²/m is under 0.01 eV. The first transition at that point whose mean Kane energy is 1 eV or more lies 0.61 eV higher.", "Direct absorption that is under 1 per μm, but can still matter in a thick piece, begins at the least direct gap of 3.01 eV.", "Some polarisation reaches 1 per μm at 3.60 eV, and at 3.74 eV all of them do, a spread of 0.14 eV. The first polarisation lies along b and the last at 51° from a, 90° apart.", "Up to 10 eV, the mean ε₂, smoothed by 0.1 eV, has a peak of 8.5 at 6.2 eV.", "Sunlight (AM1.5G) offers 1.8 mA/cm² above the band gap of 3.01 eV, of which a film 500 nm thick on a mirror, with no reflection at its front, absorbs 0.3. With only the radiative loss of a perfect absorber with that gap, a film's efficiency would be 0.8%."]}, "run_times": {"this_property": ["HSE06 single point with band energies (9 atoms, 48 k-points, bands at 2 k-points): 15 s on 16 vCPUs (Intel Xeon).", "r²SCAN+rVV10 single point with independent-particle optics (9 atoms, 80 k-points, 83 bands, k·p interpolation between the k-points): 45 s on 4 vCPUs (Intel Xeon).", "r²SCAN+rVV10 single point with independent-particle optics (9 atoms, 80 k-points, 1 k-point for the optics, 16 empty bands): 48 s on 4 vCPUs (Intel Xeon).", "Together these used 10 vCPU-minutes."]}}